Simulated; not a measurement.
{"formula": "Sr2PtCl8", "space_group": "C2/m", "property": "band gap", "method": {"name": "HSE06, without phonons or spin–orbit coupling, but for the values that name the coupling", "program": "dft", "known_error": "We have no test on such crystals, and in our tests on nine compounds of Pd, Pt or Ir without moments, none an oxide, fluoride or chloride, HSE06 missed the measured gap by 0.3 eV on average, either way."}, "notes": ["If this gap lies between the filled and the empty d levels of Pt, excitations within that shell can absorb light far below it.", "The change that spin–orbit coupling makes to the gap is from HSE06 made self-consistent with it.", "Coordinates of k are in the reciprocal axes of the conventional cell."], "structure": {"cell": {"a": 15.374, "b": 6.21, "c": 6.638, "beta": 91}, "sites": [["Sr", "4i", 0.1386, 0, 0.5213], ["Pt", "2a", 0, 0, 0], ["Cl", "4i", 0.1522, 0, 0.986], ["Cl", "4i", 0.3185, 0, 0.4703], ["Cl", "8j", 0.0072, 0.2512, 0.2559]], "relaxed_in": "r²SCAN+rVV10", "starting_structure": "a calculated one from the Alexandria database"}, "values": {"band_gap_eV": 2.96, "gap_type": "indirect", "valence_top_at": "zone-boundary point k = (1, 0, 0)", "conduction_bottom_at": "zone-boundary point k = (0.5, 0.5, −0.5)", "least_direct_gap_eV": 3.01, "least_direct_gap_at": "zone-boundary point k = (0.5, 0.5, −0.5)", "band_gap_with_spin_orbit_eV": 2.99, "gap_type_with_spin_orbit": "direct, or nearly so", "least_direct_gap_with_spin_orbit_eV": 2.99}, "ground_state": {"method": "r²SCAN+rVV10", "program": "dft", "energy_above_hull_meV_per_atom": 79, "band_gap_eV": 1.96, "band_gap_with_spin_orbit_eV": 1.91, "magnetic_order": "none"}, "run_times": {"this_property": ["HSE06 single point with band energies, 2 runs (11 atoms): 11 s (15 k-points, bands at 2 k-points) and 25 s (36 k-points, bands at 3 k-points) on 16 vCPUs (Intel Xeon).", "HSE06+SOC single point with band energies (11 atoms, 15 k-points, bands at 2 k-points): 4.8 min on 16 vCPUs (Intel Xeon).", "Together these used 86 vCPU-minutes."]}}